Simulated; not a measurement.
{"formula": "Sc6Ru5In", "space_group": "Immm", "property": "electric field gradients and quadrupole couplings", "method": {"name": "r²SCAN", "program": "dft", "known_error": "In our tests on 74 crystals, 83 quadrupole couplings of various elements lay typically 10% from the measured ones, and within 25% four times in five, though small ones can be far off."}, "notes": ["The gradients are for atoms at rest. Vzz is the tensor's principal value of largest size. A coupling is the size of eQVzz/h, for the isotope's tabulated quadrupole moment Q (Stone, IAEA, INDC(NDS)-0833, 2021). A site's number counts its element's sites in the structure's order.", "Spin–orbit coupling is left out, which can move the gradients at and beside In. In our tests it moved some heavy elements' by next to nothing, and Bi's in Bi₂Se₃ by over half."], "caution": "Some of these results are doubtful; see the notes after them.", "structure": {"cell": {"a": 4.581, "b": 6.565, "c": 13.656}, "sites": [["Sc", "4g", 0, 0.2272, 0], ["Sc", "8l", 0, 0.2616, 0.3257], ["Ru", "2b", 0, 0.5, 0.5], ["Ru", "4i", 0, 0, 0.1679], ["Ru", "4j", 0.5, 0, 0.3385], ["In", "2c", 0.5, 0.5, 0]], "relaxed_in": "r²SCAN", "starting_structure": "a calculated one from the Alexandria database"}, "values": {"sites": {"Sc1": {"Vzz_1e21_V_per_m2": 1.1, "asymmetry": 0.88, "isotope": "45Sc", "quadrupole_coupling_size_MHz": 5.86, "highest_NQR_line_MHz": 1.15}, "Sc2": {"Vzz_1e21_V_per_m2": 0.89, "asymmetry": 0.0, "isotope": "45Sc", "quadrupole_coupling_size_MHz": 4.72, "highest_NQR_line_MHz": 1.01}, "Ru1": {"Vzz_1e21_V_per_m2": 7.73, "asymmetry": 0.6, "isotope": "101Ru", "quadrupole_coupling_size_MHz": 86.0, "highest_NQR_line_MHz": 24.3}, "Ru2": {"Vzz_1e21_V_per_m2": -1.07, "asymmetry": 0.41, "isotope": "101Ru", "quadrupole_coupling_size_MHz": 11.9, "highest_NQR_line_MHz": 3.47}, "Ru3": {"Vzz_1e21_V_per_m2": 2.4, "asymmetry": 0.91, "isotope": "101Ru", "quadrupole_coupling_size_MHz": 26.7, "highest_NQR_line_MHz": 7.15}, "In": {"Vzz_1e21_V_per_m2": 4.61, "asymmetry": 0.12, "Vzz_axis": "along b", "isotope": "115In", "quadrupole_coupling_size_MHz": 86.0, "highest_NQR_line_MHz": 14.3}}}, "ground_state": {"method": "r²SCAN", "program": "dft", "energy_above_hull_meV_per_atom": 0, "magnetic_order": "none"}, "notes_on_the_results": {"notes": ["By Löwdin's projections, In's p orbital along the axis of Vzz holds 0.88 electrons, and the two across it 0.94 each on average. These counts move charge from anions to cations, so they compare only between sites with like neighbours, and to about 0.03 electron. In our tests an imbalance of under 0.2 electron followed the gradient poorly.", "At Sc1, Sc2, Ru1, Ru2 and Ru3, a coarser mesh of k-points may change the gradient by up to a quarter, or by 0.04 × 10²¹ V/m² where it is small.", "Where the asymmetry is near 1, Vzz's sign and axis say little."]}, "run_times": {"this_property": ["r²SCAN single point with electric field gradients (12 atoms, 960 k-points): 19 s on 16 vCPUs (AMD EPYC).", "r²SCAN single point with electric field gradients (12 atoms, 432 k-points): 32 s on 4 vCPUs (AMD EPYC).", "r²SCAN single point (12 atoms, 432 k-points): 42 s on 4 vCPUs (AMD EPYC).", "Together these used 10 vCPU-minutes."]}}